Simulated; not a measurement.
{"formula": "Cs2MnGeBr6", "space_group": "Fm-3m", "property": "Bader charges", "method": {"name": "r²SCAN+U+rVV10 (U = 1.7 eV on Mn), with Bader's analysis of the density", "program": "our DFT code", "known_error": "In our tests on over 100 crystals, our DFT code's and VASP's mean charges of an element differed by 0.01 e in the median, and by about 0.3 e at most, in perchlorates, where our DFT code's match a calculation with all the electrons."}, "notes": ["A Bader charge is not an oxidation state: in a salt it's usually smaller, and in an alloy it also counts how the atoms share the space.", "Our own script averages the atoms' charges, and gives any maximum of the density on a bond between two like atoms of a non-metal or metalloid to those atoms.", "The remaining notes are on the crystal's structure and ground state.", "In our tests on five chlorides and bromides, the gap in r²SCAN with a U was up to 1.5 eV too narrow.", "r²SCAN+U+rVV10 can choose the wrong magnetic order, or give one to a crystal that really has none."], "values": {"mean_charges_e": {"Cs": 0.86, "Mn": 1.35, "Ge": 1.04, "Br": -0.68}, "mean_basin_volumes_Å3": {"Cs": 37.9, "Mn": 12.1, "Ge": 16.9, "Br": 36.2}}, "structure": {"cell": {"a": 10.88}, "sites": [["Cs", "8c", 0.25, 0.25, 0.25], ["Mn", "4a", 0, 0, 0], ["Ge", "4b", 0.5, 0.5, 0.5], ["Br", "24e", 0.2458, 0, 0]], "relaxed_in": "r²SCAN+U+rVV10 (U = 1.7 eV on Mn)", "starting_structure": "a calculated one from the Alexandria database"}, "ground_state": {"method": "r²SCAN+U+rVV10", "program": "our DFT code", "energy_above_hull_meV_per_atom": 26, "magnetic_order": "antiferromagnetic"}, "run_times": {"this_property": ["Our DFT code, r²SCAN+U+rVV10 single point with Bader charges (20 atoms, 64 k-points, spin-polarised): 42 s on 16 vCPUs (Intel Xeon)."]}}